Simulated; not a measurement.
{"material": "amorphous La₀.₆Hf₀.₄O₁.₄₆N₀.₁₆ on 4H-SiC", "family": "amorphous insulators on GaN and silicon carbide", "design": {"channel": "4H-SiC", "host": "La", "guest": "Hf", "share": 0.4, "nitrogen": 0.1}, "what": "one periodic stack of amorphous La₀.₆Hf₀.₄O₁.₄₆N₀.₁₆ and 4H-SiC(0001), with two interfaces", "formula": "Hf14La21C120H24N7O61Si120", "method": "Quenched from the melt with the learned potential PET-MAD, and partly relaxed in r²SCAN with the channel's inner planes held. The barriers use this stack's line-up, HSE06 edges for the channel, and dielectric-dependent PBE0 edges for the vibrating glass. The channel is two mirrored halves, whose backs are capped with hydrogen and face each other across a gap.", "check_against_measurements": {"summary": "Barriers for holes were compared with 18 photoemission values from three groups, mostly of simple oxides on GaN. A change of insulator within one group's values was 0.63 eV off, against 1.03 eV for predicting no change, but among the metal oxides alone it was hardly better than predicting no change. Barriers for electrons failed the same check (1.6 eV off, no better than no change), and oxynitrides, the interface's own dipole and the other properties are unchecked.", "properties": {"barrier for holes": {"bar": "missed, with an error in a change of 0.63 eV, where 0.5 was allowed and predicting no change gives 1.03", "least_change_taken_as_resolved": "0.65 eV"}}, "failed": {"barrier for electrons": "an error in a change of 1.63 eV, against a bar of 0.50 and 1.60 for predicting no change"}}, "known_limit": "Against 12 measured cases on GaN and SiC, ten of this method's conduction edges were within about 0.8 eV, as often high as low. MgO's was about 3 eV too low, and that of an oxide of Al and Ti 1.5 eV too high. So a change in the barrier for electrons between insulators was no better than predicting none.", "caveats": ["By our own rule, a cell is partly crystallised if its cations' strongest Bragg peak is over half a perfect crystal's. Glassy ones have 0.15 to 0.4 of it, and some lie between.", "The hybrid's gaps of these glasses can miss those of real films by about 2 eV either way. Silica's is 9.9 eV against a measured 8.9 (Afanas'ev and Stesmans, 2000), and MgO's barriers on GaN are 2.3 eV for holes and 0.1 for electrons, against a measured 1.2 and 2.8 (Supardan and colleagues, 2019)."], "quench_ps": 13.8, "partly_crystallised": false, "strongest_bragg_peak_of_the_cations": 0.302, "barriers_ev": {"electrons": 1.386, "holes": 0.056}, "r2scan_gap_at_one_k_point_ev": 0.625, "largest_force_left_ev_angstrom": 0.032, "structure_from_learned_potential": {"lattice_angstrom": [[9.228, 5.328, 0.0], [-9.228, 5.328, 0.0], [0.0, 0.0, 45.686]], "sites_fractional": [["Si", 0.0008, 0.5032, 0.6024], ["Si", 0.1678, 0.8363, 0.6016], ["Si", 0.9922, 0.9942, 0.5997], ["Si", 0.1666, 0.3351, 0.6016], ["Si", 0.3347, 0.6728, 0.6006], ["Si", 0.3403, 0.1701, 0.6019], ["Si", 0.4991, 0.5062, 0.6014], ["Si", 0.6646, 0.834, 0.5936], ["Si", 0.5093, 0.0046, 0.6004], ["Si", 0.6693, 0.336, 0.5988], ["Si", 0.8333, 0.6667, 0.6011], ["Si", 0.8343, 0.1703, 0.5962], ["C", 0.1665, 0.6688, 0.5869], ["C", 0.3381, 0.0025, 0.5873], ["C", 0.1661, 0.1654, 0.5882], ["C", 0.3321, 0.5026, 0.5869], ["C", 0.4993, 0.8352, 0.5847], ["C", 0.5014, 0.3388, 0.5867], ["C", 0.6676, 0.6674, 0.5857], ["C", 0.8321, 0.0022, 0.5846], ["C", 0.6685, 0.17, 0.5844], ["C", 0.836, 0.5028, 0.5862], ["C", 0.9993, 0.8327, 0.5862], ["C", 0.003, 0.3377, 0.5864], ["Si", 0.1661, 0.6667, 0.5455], ["Si", 0.334, 0.0005, 0.5456], ["Si", 0.167, 0.1664, 0.5458], ["Si", 0.3327, 0.5001, 0.5454], ["Si", 0.4991, 0.8334, 0.5439], ["Si", 0.4997, 0.3343, 0.5453], ["Si", 0.6667, 0.6661, 0.5444], ["Si", 0.8333, 0.0006, 0.5435], ["Si", 0.6668, 0.1672, 0.5439], ["Si", 0.8345, 0.501, 0.5451], ["Si", 0.0002, 0.8328, 0.5451], ["Si", 0.0007, 0.3346, 0.5449], ["C", 0.1667, 0.5, 0.5311], ["C", 0.3333, 0.8333, 0.5311], ["C", 0.1667, 1.0, 0.5311], ["C", 0.3333, 0.3333, 0.5311], ["C", 0.5, 0.6667, 0.5311], ["C", 0.5, 0.1667, 0.5311], ["C", 0.6667, 0.5, 0.5311], ["C", 0.8333, 0.8333, 0.5311], ["C", 0.6667, 1.0, 0.5311], ["C", 0.8333, 0.3333, 0.5311], ["C", 0.0, 0.6667, 0.5311], ["C", 0.0, 0.1667, 0.5311], ["Si", 0.1667, 0.5, 0.4896], ["Si", 0.3333, 0.8333, 0.4896], ["Si", 0.1667, 1.0, 0.4896], ["Si", 0.3333, 0.3333, 0.4896], ["Si", 0.5, 0.6667, 0.4896], ["Si", 0.5, 0.1667, 0.4896], ["Si", 0.6667, 0.5, 0.4896], ["Si", 0.8333, 0.8333, 0.4896], ["Si", 0.6667, 1.0, 0.4896], ["Si", 0.8333, 0.3333, 0.4896], ["Si", 0.0, 0.6667, 0.4896], ["Si", 0.0, 0.1667, 0.4896], ["C", 0.1667, 0.6667, 0.4758], ["C", 0.3333, 0.0, 0.4758], ["C", 0.1667, 0.1667, 0.4758], ["C", 0.3333, 0.5, 0.4758], ["C", 0.5, 0.8333, 0.4758], ["C", 0.5, 0.3333, 0.4758], ["C", 0.6667, 0.6667, 0.4758], ["C", 0.8333, 0.0, 0.4758], ["C", 0.6667, 0.1667, 0.4758], ["C", 0.8333, 0.5, 0.4758], ["C", 0.0, 0.8333, 0.4758], ["C", 0.0, 0.3333, 0.4758], ["Si", 0.1667, 0.6667, 0.4345], ["Si", 0.3333, 0.0, 0.4345], ["Si", 0.1667, 0.1667, 0.4345], ["Si", 0.3333, 0.5, 0.4345], ["Si", 0.5, 0.8333, 0.4345], ["Si", 0.5, 0.3333, 0.4345], ["Si", 0.6667, 0.6667, 0.4345], ["Si", 0.8333, 0.0, 0.4345], ["Si", 0.6667, 0.1667, 0.4345], ["Si", 0.8333, 0.5, 0.4345], ["Si", 0.0, 0.8333, 0.4345], ["Si", 0.0, 0.3333, 0.4345], ["C", 1.0, 0.5, 0.4208], ["C", 0.1667, 0.8333, 0.4208], ["C", 0.0, 0.0, 0.4208], ["C", 0.1667, 0.3333, 0.4208], ["C", 0.3333, 0.6667, 0.4208], ["C", 0.3333, 0.1667, 0.4208], ["C", 0.5, 0.5, 0.4208], ["C", 0.6667, 0.8333, 0.4208], ["C", 0.5, 1.0, 0.4208], ["C", 0.6667, 0.3333, 0.4208], ["C", 0.8333, 0.6667, 0.4208], ["C", 0.8333, 0.1667, 0.4208], ["Si", 1.0, 0.5, 0.3794], ["Si", 0.1667, 0.8333, 0.3794], ["Si", 0.0, 0.0, 0.3794], ["Si", 0.1667, 0.3333, 0.3794], ["Si", 0.3333, 0.6667, 0.3794], ["Si", 0.3333, 0.1667, 0.3794], ["Si", 0.5, 0.5, 0.3794], ["Si", 0.6667, 0.8333, 0.3794], ["Si", 0.5, 1.0, 0.3794], ["Si", 0.6667, 0.3333, 0.3794], ["Si", 0.8333, 0.6667, 0.3794], ["Si", 0.8333, 0.1667, 0.3794], ["C", 0.1667, 0.6667, 0.3656], ["C", 0.3333, 0.0, 0.3656], ["C", 0.1667, 0.1667, 0.3656], ["C", 0.3333, 0.5, 0.3656], ["C", 0.5, 0.8333, 0.3656], ["C", 0.5, 0.3333, 0.3656], ["C", 0.6667, 0.6667, 0.3656], ["C", 0.8333, 0.0, 0.3656], ["C", 0.6667, 0.1667, 0.3656], ["C", 0.8333, 0.5, 0.3656], ["C", 0.0, 0.8333, 0.3656], ["C", 0.0, 0.3333, 0.3656], ["H", 0.1667, 0.6667, 0.3422], ["H", 0.3333, 0.0, 0.3422], ["H", 0.1667, 0.1667, 0.3422], ["H", 0.3333, 0.5, 0.3422], ["H", 0.5, 0.8333, 0.3422], ["H", 0.5, 0.3333, 0.3422], ["H", 0.6667, 0.6667, 0.3422], ["H", 0.8333, 0.0, 0.3422], ["H", 0.6667, 0.1667, 0.3422], ["H", 0.8333, 0.5, 0.3422], ["H", 0.0, 0.8333, 0.3422], ["H", 0.0, 0.3333, 0.3422], ["Si", 0.0014, 0.5064, 0.9997], ["Si", 0.1696, 0.8375, 0.0015], ["Si", 0.0001, 0.0044, 0.9997], ["Si", 0.1695, 0.3419, 0.9981], ["Si", 0.3351, 0.6739, 0.0018], ["Si", 0.3302, 0.1713, 0.0003], ["Si", 0.5013, 0.5026, 0.0046], ["Si", 0.6645, 0.8354, 0.9974], ["Si", 0.4979, 0.0017, 0.9984], ["Si", 0.6649, 0.3358, 0.9977], ["Si", 0.8341, 0.6691, 0.9992], ["Si", 0.8341, 0.1727, 0.9972], ["C", 0.1675, 0.6705, 0.0148], ["C", 0.3348, 0.0053, 0.0138], ["C", 0.1646, 0.1714, 0.0137], ["C", 0.3344, 0.5057, 0.0144], ["C", 0.5026, 0.839, 0.0137], ["C", 0.4997, 0.3343, 0.0142], ["C", 0.6696, 0.6724, 0.0135], ["C", 0.8318, 0.0027, 0.0119], ["C", 0.6657, 0.1689, 0.0121], ["C", 0.8315, 0.5019, 0.013], ["C", 0.0006, 0.8369, 0.0135], ["C", 0.0006, 0.3376, 0.0127], ["Si", 0.1666, 0.667, 0.0556], ["Si", 0.334, 0.0011, 0.0551], ["Si", 0.1658, 0.1674, 0.0549], ["Si", 0.3332, 0.5005, 0.0556], ["Si", 0.5012, 0.8351, 0.0549], ["Si", 0.5003, 0.3333, 0.0554], ["Si", 0.6673, 0.6679, 0.0551], ["Si", 0.8327, 0.0007, 0.0541], ["Si", 0.6667, 0.1671, 0.054], ["Si", 0.8327, 0.4998, 0.0545], ["Si", 1.0, 0.834, 0.055], ["Si", 0.9997, 0.3335, 0.0543], ["C", 0.1667, 0.5, 0.0688], ["C", 0.3333, 0.8333, 0.0688], ["C", 0.1667, 1.0, 0.0688], ["C", 0.3333, 0.3333, 0.0688], ["C", 0.5, 0.6667, 0.0688], ["C", 0.5, 0.1667, 0.0688], ["C", 0.6667, 0.5, 0.0688], ["C", 0.8333, 0.8333, 0.0688], ["C", 0.6667, 1.0, 0.0688], ["C", 0.8333, 0.3333, 0.0688], ["C", 0.0, 0.6667, 0.0688], ["C", 0.0, 0.1667, 0.0688], ["Si", 0.1667, 0.5, 0.1102], ["Si", 0.3333, 0.8333, 0.1102], ["Si", 0.1667, 1.0, 0.1102], ["Si", 0.3333, 0.3333, 0.1102], ["Si", 0.5, 0.6667, 0.1102], ["Si", 0.5, 0.1667, 0.1102], ["Si", 0.6667, 0.5, 0.1102], ["Si", 0.8333, 0.8333, 0.1102], ["Si", 0.6667, 1.0, 0.1102], ["Si", 0.8333, 0.3333, 0.1102], ["Si", 0.0, 0.6667, 0.1102], ["Si", 0.0, 0.1667, 0.1102], ["C", 0.1667, 0.6667, 0.124], ["C", 0.3333, 0.0, 0.124], ["C", 0.1667, 0.1667, 0.124], ["C", 0.3333, 0.5, 0.124], ["C", 0.5, 0.8333, 0.124], ["C", 0.5, 0.3333, 0.124], ["C", 0.6667, 0.6667, 0.124], ["C", 0.8333, 0.0, 0.124], ["C", 0.6667, 0.1667, 0.124], ["C", 0.8333, 0.5, 0.124], ["C", 0.0, 0.8333, 0.124], ["C", 0.0, 0.3333, 0.124], ["Si", 0.1667, 0.6667, 0.1653], ["Si", 0.3333, 0.0, 0.1653], ["Si", 0.1667, 0.1667, 0.1653], ["Si", 0.3333, 0.5, 0.1653], ["Si", 0.5, 0.8333, 0.1653], ["Si", 0.5, 0.3333, 0.1653], ["Si", 0.6667, 0.6667, 0.1653], ["Si", 0.8333, 0.0, 0.1653], ["Si", 0.6667, 0.1667, 0.1653], ["Si", 0.8333, 0.5, 0.1653], ["Si", 0.0, 0.8333, 0.1653], ["Si", 0.0, 0.3333, 0.1653], ["C", 1.0, 0.5, 0.179], ["C", 0.1667, 0.8333, 0.179], ["C", 0.0, 0.0, 0.179], ["C", 0.1667, 0.3333, 0.179], ["C", 0.3333, 0.6667, 0.179], ["C", 0.3333, 0.1667, 0.179], ["C", 0.5, 0.5, 0.179], ["C", 0.6667, 0.8333, 0.179], ["C", 0.5, 1.0, 0.179], ["C", 0.6667, 0.3333, 0.179], ["C", 0.8333, 0.6667, 0.179], ["C", 0.8333, 0.1667, 0.179], ["Si", 1.0, 0.5, 0.2204], ["Si", 0.1667, 0.8333, 0.2204], ["Si", 0.0, 0.0, 0.2204], ["Si", 0.1667, 0.3333, 0.2204], ["Si", 0.3333, 0.6667, 0.2204], ["Si", 0.3333, 0.1667, 0.2204], ["Si", 0.5, 0.5, 0.2204], ["Si", 0.6667, 0.8333, 0.2204], ["Si", 0.5, 1.0, 0.2204], ["Si", 0.6667, 0.3333, 0.2204], ["Si", 0.8333, 0.6667, 0.2204], ["Si", 0.8333, 0.1667, 0.2204], ["C", 0.1667, 0.6667, 0.2343], ["C", 0.3333, 0.0, 0.2343], ["C", 0.1667, 0.1667, 0.2343], ["C", 0.3333, 0.5, 0.2343], ["C", 0.5, 0.8333, 0.2343], ["C", 0.5, 0.3333, 0.2343], ["C", 0.6667, 0.6667, 0.2343], ["C", 0.8333, 0.0, 0.2343], ["C", 0.6667, 0.1667, 0.2343], ["C", 0.8333, 0.5, 0.2343], ["C", 0.0, 0.8333, 0.2343], ["C", 0.0, 0.3333, 0.2343], ["H", 0.1667, 0.6667, 0.2577], ["H", 0.3333, 0.0, 0.2577], ["H", 0.1667, 0.1667, 0.2577], ["H", 0.3333, 0.5, 0.2577], ["H", 0.5, 0.8333, 0.2577], ["H", 0.5, 0.3333, 0.2577], ["H", 0.6667, 0.6667, 0.2577], ["H", 0.8333, 0.0, 0.2577], ["H", 0.6667, 0.1667, 0.2577], ["H", 0.8333, 0.5, 0.2577], ["H", 0.0, 0.8333, 0.2577], ["H", 0.0, 0.3333, 0.2577], ["O", 0.4364, 0.6026, 0.831], ["O", 0.0129, 0.2136, 0.9108], ["Hf", 0.5498, 0.7956, 0.8062], ["La", 0.6999, 0.8128, 0.6627], ["O", 0.6093, 0.1689, 0.8313], ["Hf", 0.347, 0.267, 0.8686], ["O", 0.3257, 0.1798, 0.9649], ["O", 0.2665, 0.6045, 0.9138], ["O", 0.213, 0.4104, 0.8643], ["O", 0.9203, 0.8276, 0.9002], ["O", 0.1813, 0.0183, 0.9196], ["La", 0.9819, 0.672, 0.6761], ["O", 0.1846, 0.9637, 0.6924], ["O", 0.9975, 0.4978, 0.6379], ["La", 0.3712, 0.9259, 0.6736], ["O", 0.8335, 0.1766, 0.9615], ["O", 0.5431, 0.0088, 0.6347], ["O", 0.3537, 0.1777, 0.6374], ["O", 0.43, 0.6668, 0.7728], ["O", 0.9743, 0.6095, 0.7479], ["La", 0.2392, 0.0765, 0.7379], ["Hf", 0.3012, 0.793, 0.9341], ["O", 0.3411, 0.6826, 0.9661], ["Hf", 0.8059, 0.4175, 0.7386], ["Hf", 0.9912, 0.1887, 0.8654], ["O", 0.2347, 0.5011, 0.7269], ["O", 0.3991, 0.8846, 0.81], ["O", 0.8053, 0.4761, 0.822], ["Hf", 0.1342, 0.906, 0.8785], ["O", 0.8146, 0.0051, 0.8756], ["La", 0.7185, 0.0101, 0.9242], ["O", 0.0823, 0.5381, 0.8067], ["O", 0.6566, 0.9923, 0.7818], ["O", 0.3466, 0.3172, 0.9124], ["O", 0.8204, 0.662, 0.6363], ["La", 0.5617, 0.3686, 0.8043], ["La", 0.8372, 0.2463, 0.8014], ["O", 0.7268, 0.7744, 0.8093], ["O", 0.5551, 0.8495, 0.8515], ["O", 0.094, 0.1666, 0.7102], ["La", 0.9882, 0.4228, 0.9229], ["O", 0.714, 0.6587, 0.6939], ["Hf", 0.4334, 0.9468, 0.8537], ["Hf", 0.0318, 0.6133, 0.8436], ["O", 0.188, 0.2597, 0.7694], ["N", 0.3993, 0.9527, 0.7422], ["La", 0.7421, 0.7655, 0.8639], ["O", 0.6513, 0.2549, 0.7696], ["Hf", 0.7296, 0.335, 0.8647], ["La", 0.1422, 0.1217, 0.6645], ["La", 0.2312, 0.4373, 0.8083], ["O", 0.8987, 0.3042, 0.8522], ["La", 0.7986, 0.2444, 0.6647], ["La", 0.4826, 0.1723, 0.9288], ["Hf", 0.1585, 0.1904, 0.9364], ["O", 0.117, 0.7554, 0.9131], ["La", 0.5257, 0.5896, 0.7312], ["N", 0.1896, 0.3582, 0.9614], ["Hf", 0.0914, 0.3019, 0.7377], ["N", 0.8051, 0.4351, 0.6948], ["O", 0.0633, 0.9186, 0.7682], ["O", 0.4809, 0.9887, 0.9622], ["O", 0.1752, 0.837, 0.9655], ["O", 0.1622, 0.3356, 0.6373], ["O", 0.402, 0.4078, 0.6979], ["O", 0.3334, 0.2963, 0.8257], ["O", 0.6741, 0.3255, 0.6338], ["O", 0.5047, 0.5289, 0.6365], ["Hf", 0.3573, 0.6306, 0.8713], ["O", 0.5143, 0.7673, 0.6985], ["O", 0.8409, 0.6825, 0.9636], ["O", 0.1648, 0.8397, 0.6367], ["O", 0.9051, 0.5192, 0.8799], ["O", 0.796, 0.0349, 0.6839], ["O", 0.1204, 0.0956, 0.8648], ["O", 0.6771, 0.5168, 0.7595], ["O", 0.6529, 0.8243, 0.9616], ["O", 0.7077, 0.2307, 0.9026], ["O", 0.457, 0.9255, 0.9061], ["O", 0.0069, 0.0036, 0.9628], ["La", 0.6613, 0.0172, 0.7254], ["La", 0.1409, 0.0608, 0.8111], ["N", 0.246, 0.7451, 0.8605], ["O", 0.1988, 0.6926, 0.693], ["O", 0.3532, 0.698, 0.6355], ["La", 0.5863, 0.4123, 0.671], ["Hf", 0.4863, 0.0456, 0.7805], ["Hf", 0.005, 0.8281, 0.9389], ["O", 0.3652, 0.1386, 0.7852], ["O", 0.5322, 0.6556, 0.8947], ["O", 0.567, 0.3856, 0.8637], ["N", 0.0193, 0.7986, 0.8386], ["La", 0.8855, 0.7033, 0.7867], ["O", 0.9538, 0.9748, 0.6343], ["O", 0.6479, 0.331, 0.9625], ["O", 0.0118, 0.1838, 0.8197], ["La", 0.4355, 0.5494, 0.9402], ["La", 0.2818, 0.538, 0.6738], ["La", 0.2282, 0.7002, 0.7471], ["N", 0.3483, 0.0733, 0.8682], ["N", 0.8949, 0.2811, 0.7444], ["O", 0.0086, 0.5253, 0.9646], ["O", 0.5889, 0.131, 0.6931]]}, "structure_after_r2scan": {"lattice_angstrom": [[9.228, 5.328, 0.0], [-9.228, 5.328, 0.0], [0.0, 0.0, 45.686]], "sites_fractional": [["Si", 0.9997, 0.5005, 0.6029], ["Si", 0.1669, 0.8334, 0.6019], ["Si", 0.993, 0.9921, 0.5998], ["Si", 0.1653, 0.3276, 0.6022], ["Si", 0.3326, 0.667, 0.6014], ["Si", 0.3393, 0.1666, 0.6019], ["Si", 0.4965, 0.4997, 0.602], ["Si", 0.663, 0.8314, 0.5905], ["Si", 0.5062, 0.0006, 0.6007], ["Si", 0.6692, 0.3353, 0.5991], ["Si", 0.8358, 0.6656, 0.6015], ["Si", 0.8329, 0.1682, 0.5909], ["C", 0.1661, 0.6657, 0.5873], ["C", 0.3373, 0.9996, 0.5873], ["C", 0.1656, 0.1618, 0.5877], ["C", 0.3302, 0.4978, 0.5875], ["C", 0.4974, 0.8317, 0.5851], ["C", 0.5011, 0.3358, 0.5867], ["C", 0.6668, 0.6656, 0.5867], ["C", 0.8312, 0.9995, 0.5843], ["C", 0.6663, 0.1671, 0.5845], ["C", 0.8357, 0.501, 0.5864], ["C", 0.9993, 0.8312, 0.5862], ["C", 0.0021, 0.3339, 0.5868], ["Si", 0.1658, 0.6662, 0.5459], ["Si", 0.3337, 0.9998, 0.5458], ["Si", 0.1676, 0.1656, 0.5459], ["Si", 0.3322, 0.4986, 0.5459], ["Si", 0.4979, 0.8324, 0.5438], ["Si", 0.4995, 0.3339, 0.5455], ["Si", 0.6663, 0.6652, 0.5443], ["Si", 0.8337, 0.0, 0.5425], ["Si", 0.6658, 0.167, 0.5435], ["Si", 0.8349, 0.5014, 0.5454], ["Si", 0.001, 0.8326, 0.5453], ["Si", 0.0012, 0.3349, 0.5445], ["C", 0.1667, 0.5, 0.5311], ["C", 0.3333, 0.8333, 0.5311], ["C", 0.1667, 1.0, 0.5311], ["C", 0.3333, 0.3333, 0.5311], ["C", 0.5, 0.6667, 0.5311], ["C", 0.5, 0.1667, 0.5311], ["C", 0.6667, 0.5, 0.5311], ["C", 0.8333, 0.8333, 0.5311], ["C", 0.6667, 1.0, 0.5311], ["C", 0.8333, 0.3333, 0.5311], ["C", 0.0, 0.6667, 0.5311], ["C", 0.0, 0.1667, 0.5311], ["Si", 0.1667, 0.5, 0.4896], ["Si", 0.3333, 0.8333, 0.4896], ["Si", 0.1667, 1.0, 0.4896], ["Si", 0.3333, 0.3333, 0.4896], ["Si", 0.5, 0.6667, 0.4896], ["Si", 0.5, 0.1667, 0.4896], ["Si", 0.6667, 0.5, 0.4896], ["Si", 0.8333, 0.8333, 0.4896], ["Si", 0.6667, 1.0, 0.4896], ["Si", 0.8333, 0.3333, 0.4896], ["Si", 0.0, 0.6667, 0.4896], ["Si", 0.0, 0.1667, 0.4896], ["C", 0.1667, 0.6667, 0.4758], ["C", 0.3333, 0.0, 0.4758], ["C", 0.1667, 0.1667, 0.4758], ["C", 0.3333, 0.5, 0.4758], ["C", 0.5, 0.8333, 0.4758], ["C", 0.5, 0.3333, 0.4758], ["C", 0.6667, 0.6667, 0.4758], ["C", 0.8333, 0.0, 0.4758], ["C", 0.6667, 0.1667, 0.4758], ["C", 0.8333, 0.5, 0.4758], ["C", 0.0, 0.8333, 0.4758], ["C", 0.0, 0.3333, 0.4758], ["Si", 0.1667, 0.6667, 0.4345], ["Si", 0.3333, 0.0, 0.4345], ["Si", 0.1667, 0.1667, 0.4345], ["Si", 0.3333, 0.5, 0.4345], ["Si", 0.5, 0.8333, 0.4345], ["Si", 0.5, 0.3333, 0.4345], ["Si", 0.6667, 0.6667, 0.4345], ["Si", 0.8333, 0.0, 0.4345], ["Si", 0.6667, 0.1667, 0.4345], ["Si", 0.8333, 0.5, 0.4345], ["Si", 0.0, 0.8333, 0.4345], ["Si", 0.0, 0.3333, 0.4345], ["C", 1.0, 0.5, 0.4208], ["C", 0.1667, 0.8333, 0.4208], ["C", 0.0, 0.0, 0.4208], ["C", 0.1667, 0.3333, 0.4208], ["C", 0.3333, 0.6667, 0.4208], ["C", 0.3333, 0.1667, 0.4208], ["C", 0.5, 0.5, 0.4208], ["C", 0.6667, 0.8333, 0.4208], ["C", 0.5, 1.0, 0.4208], ["C", 0.6667, 0.3333, 0.4208], ["C", 0.8333, 0.6667, 0.4208], ["C", 0.8333, 0.1667, 0.4208], ["Si", 1.0, 0.5, 0.3794], ["Si", 0.1667, 0.8333, 0.3794], ["Si", 0.0, 0.0, 0.3794], ["Si", 0.1667, 0.3333, 0.3794], ["Si", 0.3333, 0.6667, 0.3794], ["Si", 0.3333, 0.1667, 0.3794], ["Si", 0.5, 0.5, 0.3794], ["Si", 0.6667, 0.8333, 0.3794], ["Si", 0.5, 1.0, 0.3794], ["Si", 0.6667, 0.3333, 0.3794], ["Si", 0.8333, 0.6667, 0.3794], ["Si", 0.8333, 0.1667, 0.3794], ["C", 0.1667, 0.6667, 0.3656], ["C", 0.3333, 0.0, 0.3656], ["C", 0.1667, 0.1667, 0.3656], ["C", 0.3333, 0.5, 0.3656], ["C", 0.5, 0.8333, 0.3656], ["C", 0.5, 0.3333, 0.3656], ["C", 0.6667, 0.6667, 0.3656], ["C", 0.8333, 0.0, 0.3656], ["C", 0.6667, 0.1667, 0.3656], ["C", 0.8333, 0.5, 0.3656], ["C", 0.0, 0.8333, 0.3656], ["C", 0.0, 0.3333, 0.3656], ["H", 0.1667, 0.6667, 0.3422], ["H", 0.3333, 0.0, 0.3422], ["H", 0.1667, 0.1667, 0.3422], ["H", 0.3333, 0.5, 0.3422], ["H", 0.5, 0.8333, 0.3422], ["H", 0.5, 0.3333, 0.3422], ["H", 0.6667, 0.6667, 0.3422], ["H", 0.8333, 0.0, 0.3422], ["H", 0.6667, 0.1667, 0.3422], ["H", 0.8333, 0.5, 0.3422], ["H", 0.0, 0.8333, 0.3422], ["H", 0.0, 0.3333, 0.3422], ["Si", 0.0007, 0.5022, 0.9996], ["Si", 0.1694, 0.8333, 0.0017], ["Si", 0.9988, 0.999, 0.9998], ["Si", 0.167, 0.3347, 0.9977], ["Si", 0.3345, 0.6716, 0.002], ["Si", 0.3283, 0.1654, 0.0004], ["Si", 0.5006, 0.499, 0.0097], ["Si", 0.6628, 0.8325, 0.9976], ["Si", 0.4974, 0.9989, 0.9986], ["Si", 0.6652, 0.3332, 0.9978], ["Si", 0.8341, 0.6648, 0.9997], ["Si", 0.8334, 0.1692, 0.9973], ["C", 0.1668, 0.6665, 0.015], ["C", 0.3342, 0.0019, 0.0141], ["C", 0.1636, 0.1668, 0.0137], ["C", 0.3335, 0.5016, 0.014], ["C", 0.5017, 0.8362, 0.014], ["C", 0.4984, 0.3309, 0.0143], ["C", 0.6679, 0.6683, 0.0134], ["C", 0.8312, 0.9991, 0.0119], ["C", 0.6655, 0.1667, 0.0122], ["C", 0.8312, 0.4985, 0.0132], ["C", 0.0, 0.833, 0.0138], ["C", 0.0004, 0.3342, 0.0127], ["Si", 0.1665, 0.6667, 0.0555], ["Si", 0.3335, 0.0002, 0.055], ["Si", 0.165, 0.1661, 0.0547], ["Si", 0.3322, 0.4998, 0.056], ["Si", 0.501, 0.8352, 0.0549], ["Si", 0.4999, 0.3318, 0.056], ["Si", 0.6678, 0.668, 0.0557], ["Si", 0.8325, 0.0003, 0.0539], ["Si", 0.6669, 0.1667, 0.0539], ["Si", 0.8332, 0.4991, 0.0545], ["Si", 0.0004, 0.8333, 0.0549], ["Si", 0.9995, 0.3326, 0.0541], ["C", 0.1667, 0.5, 0.0688], ["C", 0.3333, 0.8333, 0.0688], ["C", 0.1667, 1.0, 0.0688], ["C", 0.3333, 0.3333, 0.0688], ["C", 0.5, 0.6667, 0.0688], ["C", 0.5, 0.1667, 0.0688], ["C", 0.6667, 0.5, 0.0688], ["C", 0.8333, 0.8333, 0.0688], ["C", 0.6667, 1.0, 0.0688], ["C", 0.8333, 0.3333, 0.0688], ["C", 0.0, 0.6667, 0.0688], ["C", 0.0, 0.1667, 0.0688], ["Si", 0.1667, 0.5, 0.1102], ["Si", 0.3333, 0.8333, 0.1102], ["Si", 0.1667, 1.0, 0.1102], ["Si", 0.3333, 0.3333, 0.1102], ["Si", 0.5, 0.6667, 0.1102], ["Si", 0.5, 0.1667, 0.1102], ["Si", 0.6667, 0.5, 0.1102], ["Si", 0.8333, 0.8333, 0.1102], ["Si", 0.6667, 1.0, 0.1102], ["Si", 0.8333, 0.3333, 0.1102], ["Si", 0.0, 0.6667, 0.1102], ["Si", 0.0, 0.1667, 0.1102], ["C", 0.1667, 0.6667, 0.124], ["C", 0.3333, 0.0, 0.124], ["C", 0.1667, 0.1667, 0.124], ["C", 0.3333, 0.5, 0.124], ["C", 0.5, 0.8333, 0.124], ["C", 0.5, 0.3333, 0.124], ["C", 0.6667, 0.6667, 0.124], ["C", 0.8333, 0.0, 0.124], ["C", 0.6667, 0.1667, 0.124], ["C", 0.8333, 0.5, 0.124], ["C", 0.0, 0.8333, 0.124], ["C", 0.0, 0.3333, 0.124], ["Si", 0.1667, 0.6667, 0.1653], ["Si", 0.3333, 0.0, 0.1653], ["Si", 0.1667, 0.1667, 0.1653], ["Si", 0.3333, 0.5, 0.1653], ["Si", 0.5, 0.8333, 0.1653], ["Si", 0.5, 0.3333, 0.1653], ["Si", 0.6667, 0.6667, 0.1653], ["Si", 0.8333, 0.0, 0.1653], ["Si", 0.6667, 0.1667, 0.1653], ["Si", 0.8333, 0.5, 0.1653], ["Si", 0.0, 0.8333, 0.1653], ["Si", 0.0, 0.3333, 0.1653], ["C", 1.0, 0.5, 0.179], ["C", 0.1667, 0.8333, 0.179], ["C", 0.0, 0.0, 0.179], ["C", 0.1667, 0.3333, 0.179], ["C", 0.3333, 0.6667, 0.179], ["C", 0.3333, 0.1667, 0.179], ["C", 0.5, 0.5, 0.179], ["C", 0.6667, 0.8333, 0.179], ["C", 0.5, 1.0, 0.179], ["C", 0.6667, 0.3333, 0.179], ["C", 0.8333, 0.6667, 0.179], ["C", 0.8333, 0.1667, 0.179], ["Si", 1.0, 0.5, 0.2204], ["Si", 0.1667, 0.8333, 0.2204], ["Si", 0.0, 0.0, 0.2204], ["Si", 0.1667, 0.3333, 0.2204], ["Si", 0.3333, 0.6667, 0.2204], ["Si", 0.3333, 0.1667, 0.2204], ["Si", 0.5, 0.5, 0.2204], ["Si", 0.6667, 0.8333, 0.2204], ["Si", 0.5, 1.0, 0.2204], ["Si", 0.6667, 0.3333, 0.2204], ["Si", 0.8333, 0.6667, 0.2204], ["Si", 0.8333, 0.1667, 0.2204], ["C", 0.1667, 0.6667, 0.2343], ["C", 0.3333, 0.0, 0.2343], ["C", 0.1667, 0.1667, 0.2343], ["C", 0.3333, 0.5, 0.2343], ["C", 0.5, 0.8333, 0.2343], ["C", 0.5, 0.3333, 0.2343], ["C", 0.6667, 0.6667, 0.2343], ["C", 0.8333, 0.0, 0.2343], ["C", 0.6667, 0.1667, 0.2343], ["C", 0.8333, 0.5, 0.2343], ["C", 0.0, 0.8333, 0.2343], ["C", 0.0, 0.3333, 0.2343], ["H", 0.1667, 0.6667, 0.2577], ["H", 0.3333, 0.0, 0.2577], ["H", 0.1667, 0.1667, 0.2577], ["H", 0.3333, 0.5, 0.2577], ["H", 0.5, 0.8333, 0.2577], ["H", 0.5, 0.3333, 0.2577], ["H", 0.6667, 0.6667, 0.2577], ["H", 0.8333, 0.0, 0.2577], ["H", 0.6667, 0.1667, 0.2577], ["H", 0.8333, 0.5, 0.2577], ["H", 0.0, 0.8333, 0.2577], ["H", 0.0, 0.3333, 0.2577], ["O", 0.4158, 0.5652, 0.8317], ["O", 0.0059, 0.1898, 0.9115], ["Hf", 0.5296, 0.752, 0.8069], ["La", 0.6772, 0.7667, 0.6636], ["O", 0.5977, 0.1327, 0.8319], ["Hf", 0.3422, 0.2384, 0.8686], ["O", 0.326, 0.1717, 0.9651], ["O", 0.2682, 0.5902, 0.9148], ["O", 0.1904, 0.3873, 0.865], ["O", 0.9142, 0.8038, 0.901], ["O", 0.1783, 0.0006, 0.9202], ["La", 0.9614, 0.6342, 0.6775], ["O", 0.1718, 0.9306, 0.6927], ["O", 0.9968, 0.4878, 0.6381], ["La", 0.3545, 0.8891, 0.6744], ["O", 0.8338, 0.1717, 0.9618], ["O", 0.5426, 0.0036, 0.6348], ["O", 0.3525, 0.1742, 0.6372], ["O", 0.4091, 0.6191, 0.7735], ["O", 0.9489, 0.5673, 0.7468], ["La", 0.2192, 0.0351, 0.7387], ["Hf", 0.2996, 0.7806, 0.9341], ["O", 0.3405, 0.6744, 0.9665], ["Hf", 0.7843, 0.3727, 0.7388], ["Hf", 0.9863, 0.1629, 0.8657], ["O", 0.2148, 0.4611, 0.7258], ["O", 0.3899, 0.8484, 0.8112], ["O", 0.7971, 0.4476, 0.8225], ["Hf", 0.1299, 0.8795, 0.8789], ["O", 0.8079, 0.98, 0.8765], ["La", 0.7209, 0.9998, 0.9239], ["O", 0.0895, 0.5368, 0.804], ["O", 0.6393, 0.9468, 0.7814], ["O", 0.345, 0.3003, 0.9121], ["O", 0.8237, 0.661, 0.6366], ["La", 0.548, 0.3252, 0.8049], ["La", 0.8143, 0.1867, 0.8009], ["O", 0.7074, 0.7318, 0.8103], ["O", 0.543, 0.8125, 0.8524], ["O", 0.0601, 0.1123, 0.7106], ["La", 0.9918, 0.4062, 0.9235], ["O", 0.6887, 0.6139, 0.6946], ["Hf", 0.4342, 0.9262, 0.8546], ["Hf", 0.0346, 0.5964, 0.8424], ["O", 0.1757, 0.2283, 0.7684], ["N", 0.3762, 0.9048, 0.7427], ["La", 0.7368, 0.74, 0.8643], ["O", 0.6322, 0.2065, 0.7692], ["Hf", 0.7337, 0.3144, 0.8639], ["La", 0.1383, 0.0942, 0.6657], ["La", 0.2122, 0.4015, 0.8085], ["O", 0.885, 0.2652, 0.8498], ["La", 0.7704, 0.2028, 0.6649], ["La", 0.4864, 0.1634, 0.9286], ["Hf", 0.159, 0.1753, 0.9363], ["O", 0.1121, 0.7348, 0.9144], ["La", 0.4942, 0.5372, 0.7324], ["N", 0.19, 0.347, 0.9611], ["Hf", 0.0731, 0.2602, 0.7366], ["N", 0.7869, 0.3917, 0.6948], ["O", 0.0463, 0.8764, 0.7692], ["O", 0.4807, 0.9843, 0.9626], ["O", 0.1756, 0.8285, 0.966], ["O", 0.1531, 0.3168, 0.6376], ["O", 0.3679, 0.3488, 0.6981], ["O", 0.3235, 0.2671, 0.8262], ["O", 0.6749, 0.319, 0.6337], ["O", 0.5022, 0.5154, 0.6373], ["Hf", 0.347, 0.6054, 0.8714], ["O", 0.491, 0.7198, 0.6987], ["O", 0.8356, 0.6747, 0.9644], ["O", 0.1628, 0.8368, 0.6369], ["O", 0.9134, 0.4915, 0.879], ["O", 0.7627, 0.9926, 0.6834], ["O", 0.1155, 0.0704, 0.8658], ["O", 0.6514, 0.4679, 0.7594], ["O", 0.6494, 0.8151, 0.9621], ["O", 0.7102, 0.2147, 0.9031], ["O", 0.4595, 0.9103, 0.9065], ["O", 0.0069, 0.9941, 0.9633], ["La", 0.6405, 0.9753, 0.726], ["La", 0.1278, 0.0233, 0.812], ["N", 0.2393, 0.7267, 0.8621], ["O", 0.1771, 0.6557, 0.6929], ["O", 0.3546, 0.6895, 0.6363], ["La", 0.5607, 0.3697, 0.6719], ["Hf", 0.4656, 0.0008, 0.7803], ["Hf", 0.0031, 0.8137, 0.9393], ["O", 0.3486, 0.0968, 0.786], ["O", 0.5217, 0.6235, 0.895], ["O", 0.5615, 0.3519, 0.8643], ["N", 0.0076, 0.7731, 0.8396], ["La", 0.8652, 0.661, 0.7868], ["O", 0.9464, 0.9753, 0.6338], ["O", 0.6422, 0.3294, 0.963], ["O", 0.0006, 0.1451, 0.82], ["La", 0.434, 0.5378, 0.94], ["La", 0.2657, 0.5122, 0.6737], ["La", 0.2026, 0.6542, 0.7495], ["N", 0.3429, 0.0469, 0.869], ["N", 0.8793, 0.2414, 0.7456], ["O", 0.007, 0.5181, 0.9646], ["O", 0.5662, 0.0975, 0.6939]]}, "definitions": "The barrier for holes is the channel's valence edge less the insulator's, and that for electrons is the insulator's conduction edge less the channel's. By our own rule, the glass's valence edge passes over one filled level for every 20 anions, which in oxides usually puts it 0.2 to 0.7 eV under the highest, and with nitrogen can put it further. Its conduction edge passes over up to as many empty levels that are spread over fewer than ten atoms.", "run_times": ["r²SCAN and HSE06 on the channel's crystal (8 atoms): 8 s on 16 vCPUs (Intel Xeon).", "melt, quench and vibrations of the glass with PET-MAD, 6 runs (97 atoms): 1,845 to 2,354 s each on 4 vCPUs (AMD EPYC).", "r²SCAN relaxation of the glass in the DFT code, 6 runs (97 atoms): 405 to 953 s each on 16 vCPUs (AMD EPYC, Intel Xeon).", "levels of the glass in the DFT code, once with HSE06 and twice with dielectric-dependent PBE0, 6 runs (97 atoms): 450 to 757 s each on 16 vCPUs (AMD EPYC, Intel Xeon).", "melt and quench of the insulator on the channel with PET-MAD, 10 runs (271 atoms): 576 to 1,571 s each on 16 vCPUs (AMD EPYC, Intel Xeon).", "r²SCAN relaxation of the stack in the DFT code, 10 runs (367 atoms): 285 to 672 s each on 16 vCPUs (AMD EPYC, Intel Xeon)."]}